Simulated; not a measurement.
{"subject": "A step of wet etching: the Ge–H bond of GeH₃–H, attacked in water by HF₂⁻ with NH₄⁺, with 3 further water molecules", "context": "The molecule can be a dissolved product of etching. The etchant is met in buffered HF. Clusters and etchants are crossed systematically, so this needn't be a workable etch, and one step's rate isn't a film's etch rate.", "cluster_smiles": "[GeH3:1][H:2]", "etchant_smiles": "[F-:3].F.[NH4+]", "numbered_atoms": "1 is the centre, 2 leaves it, and 3 or an atom like it attacks. Protons on N, O, S and halogens are free to move, so the names are of the starting forms.", "total_charge": 0, "method": {"search": "A learned potential (OrbMol-v2), with a correction for the solvent that we fitted to DFT, searched at random for the complexes, intermediates and saddles, with protons passing directly or by way of the other molecules. It kept only paths on which the named etchant breaks the named bond, though a water may bind the centre too, and which leave the cluster's other bonds whole. So an attack by another of the molecules, on another bond or on a capping group may be faster. Most of that search ran on a quicker network that we taught to copy the potential, which then refined the lowest. All structures are closed shells, so no path by way of radicals, or of the solid's own electrons and holes, was searched.", "structures_and_vibrations": "B3LYP-D4 in PySCF, in a C-PCM continuum of water with SMD's radii (but at least 2 Å for metals), then converged the lowest candidates, followed each saddle downhill to both its ends by relaxations in short steps, and gave the vibrations, by differences of its forces. Its basis is def2-SVP on H to F, and def2-TZVP on heavier atoms without the main groups' f functions, with diffuse functions on N, chalcogens and halogens. Every structure, vibration and energy here is from DFT or beyond. ", "energies": "Final energies are single points by PySCF, in the def2-TZVPD basis with density fitting, in SMD's continuum of water at 25 °C, with SMD18's radii for Br and I and at least 2 Å for each metal. Elements past Kr have def2's scalar-relativistic core potentials, and there is no other relativity, no spin–orbit coupling and no counterpoise correction. The second continuum is C-PCM, with 1.2 times the van der Waals radii (1.32 Å for H, and at least 2.4 Å for metals) and no surface tensions. The values in a vacuum are on the same structures. There most ions with two or more negative charges don't bind their last electrons, which only the basis holds in. CCSD(T) is a composite estimate of its basis limit in a vacuum, with ωB97M-V's solvation energy added: Hartree–Fock in quadruple zeta, MP2's correlation extrapolated from triple and quadruple zeta (both by PySCF), and Psi4's DLPNO-CCSD(T) less its local MP2 in triple zeta, with its normal cut-offs, but for a tight one on pairs and looser ones on triples. The bases are jun-cc-pV(n+d)Z for H, B to F and Al to Cl, cc-pwCVnZ for the d block, and aug-cc-pwCVnZ less its highest diffuse shell for the heavier p block, with core potentials from Cu on. The d block's outer cores and the heavier p block's d shells are correlated, and other cores are frozen. On 14 small reactions of ours, the local approximation was 0.014 eV (0.6% of their mean size) from canonical CCSD(T) on average, and at most 0.04 eV (3%), and bound every complex a little too weakly.", "charges_and_bond_orders": "Charges, Wiberg's bond orders (both in intrinsic atomic orbitals) and frontier levels are ωB97M-V's in SMD. Atoms are numbered by their lines in that point's own structure, and angles are in degrees.", "free_energies": "A free energy adds to each method's energy the zero-point and thermal terms of a rigid rotor and harmonic oscillator, with Grimme's free-rotor entropy for soft modes, at 1 mol/L. Each state is the lowest arrangement that was found for it, with no symmetry number or entropy of conformers, so values are for one bond. Changes of conformer and of hydrogen bonds, the moves of protons away from an intermediate's centre or within the reactants' and products' complexes, and a metal's uptake of water are all taken to be fast.", "barriers_and_rates": "The barrier is the largest rise in free energy along the path, from the separate reactants, their complex, or any intermediate that is reached before that rise's top. B3LYP-D4, with estimated thermal terms, judges which minima off the path are so reached. But where such a minimum seemed deep enough to raise the barrier, and its way in lay within about 30 kJ/mol of that top, ωB97M-V at 25 °C settles it for all methods. Every method's barrier is along the path that is lowest by ωB97M-V, which needn't be its own lowest. Rates are Eyring's, with no tunnelling or recrossing. The continuum is that of pure water at 25 °C at every temperature, which is a rough stand-in for a hot or concentrated bath, and its own entropy is counted in the energy. Bringing molecules together costs a gas's entropy here, so a barrier from the separate reactants probably grows too fast with temperature, by roughly 15 kJ/mol in 100 K, and these rates give no reliable activation energy."}, "known_errors": "These calculations missed their check against measurements, in every method. On 31 measured rates of molecules in water, ωB97M-V's barriers are 13 kJ/mol (17%) off on average, which is over a hundredfold in rate. It orders 49 of 53 clearly different pairs of molecules' rates rightly, but its differences are about as far off as the measured ones are large. Against 19 etch rates of Si, Ge and their compounds, each taken as one site's barrier, it's 27 kJ/mol (30%) off, and orders only 16 of 21 clear pairs rightly, so it doesn't predict selectivities. Its 22 activation energies are 30 kJ/mol (51%) too low on average. No molecule tested an oxidation, fluoride's attack on Si, or any bond of Si or Ge but Si–O, and nothing tested HfO₂, ZrO₂, a low-k film or any III–V compound but AlN. For bonds of Ge, ωB97M-V rightly makes SiGe slower than Si in TMAH, but with a barrier 40 kJ/mol (46%) too high. That of Ge in H₂O₂ is 57 (83%) too high, which wrongly makes it slower than Si there, though it really etches far faster. In our own tests, three new searches in place of the one, with an earlier and less thorough way of following them up, moved 102 barriers by 4 kJ/mol (6%) on average, 13 of them by over 10, and by at most 26. Converging and vibrating the structures again in a triple-zeta basis on every atom moved 21 smaller cases' barriers by 1.2 kJ/mol (1.4%) on average, and by at most 4. The forces leave out the grid's response. Adding it, on a finer grid, moved 34 structures' free energies by 0.3 kJ/mol on average (0.4% of a typical barrier), and by at most 3.", "separate_reactants": {"about": "The zero of every level is the cluster alone at 1 mol/L, and the etchant together with its waters at 1 mol/L, each in the continuum. That leaves out the coming together of HF₂⁻ and NH₄⁺ from a dilute bath, whose free energy is +11 kJ/mol by ωB97M-V at 1 mol/L, from three waters round each.", "cluster": {"centre": "Ge1", "centre's_charge": 0.4, "centre's_neighbours": [{"atoms": "Ge1–H2", "group": "H, which leaves", "length_ang": 1.539, "bond_order": 0.97, "charge": -0.1}, {"atoms": "Ge1–H3", "group": "H", "length_ang": 1.539, "bond_order": 0.97, "charge": -0.1, "angle_from_the_leaving_atom": 110}, {"atoms": "Ge1–H4", "group": "H", "length_ang": 1.539, "bond_order": 0.97, "charge": -0.1, "angle_from_the_leaving_atom": 109}, {"atoms": "Ge1–H5", "group": "H", "length_ang": 1.539, "bond_order": 0.97, "charge": -0.1, "angle_from_the_leaving_atom": 109}], "highest_filled_eV": -11.562, "lowest_empty_eV": 1.465}, "etchant_with_its_waters": {"molecules": "HF₂⁻ + NH₄⁺ + 3 H₂O", "highest_filled_eV": -11.541}}, "mechanism": "direct: no adduct of the new group was found to lie on the path", "lowest_path_found": [{"point": "the reactants' complex", "molecules": "HF₂⁻ + GeH₄ + NH₄⁺ + 3 H₂O", "free_energy_at_25_C_kJ_per_mol": {"ωB97M-V": 29.5, "PBE0-D3(BJ)": 28.3, "r²SCAN-D4": 29.2, "LC-ωPBE-D3(BJ)": 28.5, "CCSD(T)": 30.0, "ωB97M-V in C-PCM": 39.4}, "energy_without_thermal_terms_by_ωB97M-V_kJ_per_mol": -12.0, "centre": "Ge1", "centre's_charge": 0.39, "centre's_neighbours": [{"atoms": "Ge1–H2", "group": "H, which leaves", "length_ang": 1.538, "bond_order": 0.97, "charge": -0.1}, {"atoms": "Ge1–H9", "group": "H", "length_ang": 1.539, "bond_order": 0.97, "charge": -0.09, "angle_from_the_leaving_atom": 110}, {"atoms": "Ge1–H10", "group": "H", "length_ang": 1.54, "bond_order": 0.97, "charge": -0.1, "angle_from_the_leaving_atom": 109}, {"atoms": "Ge1–H11", "group": "H", "length_ang": 1.538, "bond_order": 0.97, "charge": -0.1, "angle_from_the_leaving_atom": 109}]}, {"point": "saddle 1", "what": "Between the two ends of its descents, Ge1–F3 forms, Ge1–H2 breaks and H12 moves from F4 to H2.", "unstable_mode_per_cm": "622i", "that_mode_mostly_changes": ["F4–H12", "H2–H12", "Ge1–H2"], "free_energy_at_25_C_kJ_per_mol": {"ωB97M-V": 127.5, "PBE0-D3(BJ)": 121.5, "r²SCAN-D4": 114.8, "LC-ωPBE-D3(BJ)": 130.9, "CCSD(T)": 144.1, "ωB97M-V in C-PCM": 129.7}, "energy_without_thermal_terms_by_ωB97M-V_kJ_per_mol": 87.3, "centre": "Ge1", "centre's_charge": 0.7, "centre's_neighbours": [{"atoms": "Ge1–H2", "group": "H₂, which leaves", "length_ang": 1.892, "bond_order": 0.36, "charge": -0.23}, {"atoms": "Ge1–F3", "group": "F", "length_ang": 1.976, "bond_order": 0.36, "charge": -0.66, "hydrogen_bonds_accepted": 1, "angle_from_the_leaving_atom": 178}, {"atoms": "Ge1–H9", "group": "H", "length_ang": 1.528, "bond_order": 0.94, "charge": -0.1, "angle_from_the_leaving_atom": 89}, {"atoms": "Ge1–H10", "group": "H", "length_ang": 1.528, "bond_order": 0.94, "charge": -0.1, "angle_from_the_leaving_atom": 89}, {"atoms": "Ge1–H11", "group": "H", "length_ang": 1.53, "bond_order": 0.94, "charge": -0.09, "angle_from_the_leaving_atom": 86}], "other_changing_bonds": [{"atoms": "H2–H12", "length_ang": 0.975, "bond_order": 0.45}, {"atoms": "F4–H12", "length_ang": 1.199, "bond_order": 0.35}]}, {"point": "the products' complex", "molecules": "GeH₃F₂⁻ + NH₄⁺ + H₂ + 3 H₂O", "free_energy_at_25_C_kJ_per_mol": {"ωB97M-V": 14.1, "PBE0-D3(BJ)": 24.9, "r²SCAN-D4": 15.5, "LC-ωPBE-D3(BJ)": 20.4, "CCSD(T)": 27.8, "ωB97M-V in C-PCM": 17.4}, "energy_without_thermal_terms_by_ωB97M-V_kJ_per_mol": -15.4, "centre": "Ge1", "centre's_charge": 0.88, "centre's_neighbours": [{"atoms": "Ge1–H2", "group": "H₂, which leaves", "length_ang": 3.86, "bond_order": 0, "charge": -0.0}, {"atoms": "Ge1–F3", "group": "F", "length_ang": 1.994, "bond_order": 0.36, "charge": -0.67, "hydrogen_bonds_accepted": 1}, {"atoms": "Ge1–F4", "group": "F", "length_ang": 1.996, "bond_order": 0.36, "charge": -0.67, "hydrogen_bonds_accepted": 1}, {"atoms": "Ge1–H9", "group": "H", "length_ang": 1.531, "bond_order": 0.94, "charge": -0.12}, {"atoms": "Ge1–H10", "group": "H", "length_ang": 1.531, "bond_order": 0.93, "charge": -0.13}, {"atoms": "Ge1–H11", "group": "H", "length_ang": 1.532, "bond_order": 0.93, "charge": -0.13}]}], "barrier": {"at_25_C_kJ_per_mol": {"ωB97M-V": 127.5, "PBE0-D3(BJ)": 121.5, "r²SCAN-D4": 114.8, "LC-ωPBE-D3(BJ)": 130.9, "CCSD(T)": 144.1, "ωB97M-V in C-PCM": 129.7}, "range_over_the_methods_kJ_per_mol": 29.3, "that_range_as_percent_of_ωB97M-V's_barrier": 23, "by_ωB97M-V_it_runs": "from the separate reactants to saddle 1", "its_parts_by_ωB97M-V_kJ_per_mol": {"energy_in_a_vacuum": 77.9, "the_continuum": 9.3, "zero_point_energy": 0.1, "thermal_enthalpy": 0.6, "minus_T_times_entropy": 39.6}, "the_same_rise_by_the_structures'_B3LYP-D4_kJ_per_mol": 128.2}, "rates": [{"celsius": 25, "barrier_by_ωB97M-V_kJ_per_mol": 127.5, "log10_of_the_rate_per_second_with_1_mol_per_L_of_etchant_with_its_parts_together": {"ωB97M-V": -9.5, "PBE0-D3(BJ)": -8.5, "r²SCAN-D4": -7.3, "LC-ωPBE-D3(BJ)": -10.1, "CCSD(T)": -12.4, "ωB97M-V in C-PCM": -9.9}}, {"celsius": 80, "barrier_by_ωB97M-V_kJ_per_mol": 135.3, "log10_of_the_rate_per_second_with_1_mol_per_L_of_etchant_with_its_parts_together": {"ωB97M-V": -7.1, "PBE0-D3(BJ)": -6.3, "r²SCAN-D4": -5.3, "LC-ωPBE-D3(BJ)": -7.6, "CCSD(T)": -9.6, "ωB97M-V in C-PCM": -7.5}}], "net_reaction": {"about": "That bond's reaction with the neutral reagent, between separate molecules in the continuum with no explicit water, each at 1 mol/L but for water, which is pure. Against eight measured equilibria, ωB97M-V's net reactions are 28 kJ/mol (109%) too favourable for the four in which HF replaces a borate's OH, and 6 (47%) off on average for the rest. Against the NBS tables (Wagman et al., J. Phys. Chem. Ref. Data 11, Suppl. 2, 1982), ωB97M-V in SMD hydrates a lone HF 14 kJ/mol (43%) too weakly, and a water 4 kJ/mol (16%) too strongly, which by itself makes the side with HF too high.", "smiles": "F + [GeH4] >> [F][GeH3] + [H][H]", "free_energy_at_25_C_kJ_per_mol": {"ωB97M-V": -30.3, "PBE0-D3(BJ)": -22.2, "r²SCAN-D4": -33.8, "LC-ωPBE-D3(BJ)": -26.1, "CCSD(T)": -23.2, "ωB97M-V in C-PCM": -28.6}, "energy_without_thermal_terms_by_ωB97M-V_kJ_per_mol": -26.2}, "starts_in_the_search": 11052, "series": ["Ge–H, with H or SiH₃ on the centre, in which what changes is the number of SiH₃ groups on the centre", "Ge–H, with H or GeH₃ on the centre, in which what changes is the number of GeH₃ groups on the centre", "GeH₃–H with each etchant"], "structures_ang": {"the separate cluster": ["Ge 0.000 0.000 -0.001", "H 1.130 0.026 -1.045", "H -1.244 -0.674 -0.605", "H -0.348 1.440 0.415", "H 0.462 -0.792 1.236"], "the reactants' complex": ["Ge 1.943 0.670 -2.250", "H 1.104 -0.559 -2.638", "F -1.551 1.504 1.657", "F 0.708 1.596 2.072", "N -1.720 0.413 -0.827", "O -2.118 -1.132 2.272", "O 1.812 -0.741 1.267", "O -0.381 -1.866 0.125", "H 2.404 1.403 -3.522", "H 3.176 0.218 -1.446", "H 1.090 1.619 -1.389", "H -0.172 -2.695 -0.331", "H -0.349 1.567 1.883", "H -2.685 0.236 -1.124", "H -1.227 -0.493 -0.653", "H -1.231 0.942 -1.556", "H -1.971 -0.171 2.144", "H -1.571 -1.539 1.571", "H 2.512 -0.533 0.629", "H 1.462 0.133 1.555", "H -1.714 0.951 0.072", "H 0.477 -1.523 0.488"], "saddle 1": ["Ge 1.903 -1.007 0.384", "H 1.321 -2.807 0.416", "F 2.574 0.852 0.361", "F -0.815 -3.043 0.094", "N -1.977 -0.589 -0.289", "O -0.676 1.070 -2.219", "O 0.495 2.377 -0.082", "O -1.340 1.347 1.711", "H 0.961 -0.710 1.550", "H 1.394 -0.898 -1.053", "H 3.298 -1.575 0.658", "H 0.362 -2.898 0.271", "H -2.983 -0.696 -0.453", "H -1.539 -0.105 -1.103", "H -1.819 0.016 0.546", "H -1.542 -1.529 -0.146", "H 0.035 0.622 -2.702", "H -0.215 1.598 -1.524", "H 0.722 3.319 -0.109", "H 1.344 1.891 0.092", "H -0.662 1.784 1.141", "H -0.840 0.981 2.456"], "the products' complex": ["Ge -1.158 1.826 0.259", "H -0.181 -0.679 -2.511", "F 0.413 2.880 0.892", "F -2.736 0.782 -0.376", "N -0.028 -1.839 1.141", "O 2.700 1.610 0.859", "O 2.082 -0.754 -0.341", "O -2.309 -1.794 -0.487", "H -1.997 3.107 0.221", "H -0.368 1.384 -0.976", "H -1.107 0.980 1.536", "H 1.707 -0.549 -1.211", "H 0.779 -1.432 0.603", "H -0.223 -1.249 1.956", "H -0.881 -1.869 0.527", "H 0.207 -2.784 1.460", "H 3.334 2.151 0.364", "H 1.858 2.137 0.869", "H 2.325 0.126 0.050", "H 0.153 -1.210 -2.942", "H -2.063 -2.005 -1.401", "H -2.506 -0.820 -0.491"]}, "run_times": ["search by a learned potential (OrbMol-v2) plus a model of solvation, 2 runs (17 to 22 atoms): 483 to 1,205 s each on 16 vCPUs (AMD EPYC).", "convergence of saddles, with the descents to their ends, by B3LYP-D4 in C-PCM water, in PySCF, 3 runs (22 atoms): 329 to 907 s each on 8 vCPUs (AMD EPYC, Intel Xeon).", "relaxation of the lowest candidates by B3LYP-D4 in C-PCM water, in PySCF, 2 runs (22 atoms): 270 to 307 s each on 8 vCPUs (Intel Xeon).", "vibrations by B3LYP-D4 in C-PCM water, in PySCF, 4 runs (17 to 22 atoms): 161 to 388 s each on 16 vCPUs (AMD EPYC).", "def2-TZVPD single points in PySCF, in four functionals in SMD water, and in ωB97M-V also in C-PCM and a vacuum, 10 runs (2 to 22 atoms): 5 to 395 s each on 4 vCPUs (AMD EPYC).", "search by a learned potential (OrbMol-v2) plus a model of solvation, 4 runs (2 to 5 atoms): 11 to 15 s each on 4 vCPUs (AMD EPYC).", "relaxation of the lowest candidates by B3LYP-D4 in C-PCM water, in PySCF, 5 runs (2 to 17 atoms): 12 to 150 s each on 4 vCPUs (AMD EPYC).", "vibrations by B3LYP-D4 in C-PCM water, in PySCF, 4 runs (2 to 5 atoms): 4 to 23 s each on 4 vCPUs (AMD EPYC)."]}